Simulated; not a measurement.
{"formula": "Ba8In6O17", "space_group": "C2/m", "property": "Bader charges", "method": {"name": "r²SCAN, with Bader's analysis of the density", "program": "our DFT code", "known_error": "In our tests on over 100 crystals, our DFT code's and VASP's mean charges of an element differed by 0.01 e in the median, and by about 0.3 e at most, in perchlorates, where our DFT code's match a calculation with all the electrons."}, "notes": ["Sites are numbered by element in the order of the structure's list, and are given only where an element's atoms differ by 0.05 e or more.", "A Bader charge is not an oxidation state: in a salt it's usually smaller, and in an alloy it also counts how the atoms share the space.", "Our own script averages the atoms' charges, and gives any maximum of the density on a bond between two like atoms of a non-metal or metalloid to those atoms.", "The remaining notes are on the crystal's structure and ground state.", "The gap of an oxide of Zn, Cd, In or tetravalent Sn in r²SCAN is often half the real one."], "values": {"mean_charges_e": {"Ba": 1.54, "In": 1.82, "O": -1.37}, "charges_of_unlike_sites_e": {"O1": -1.4, "O2": -1.38, "O3": -1.38, "O4": -1.37, "O5": -1.37, "O6": -1.39, "O7": -1.37, "O8": -1.34}, "mean_basin_volumes_Å3": {"Ba": 25.3, "In": 14.1, "O": 15.5}}, "structure": {"cell": {"a": 6.122, "b": 29.406, "c": 6.107, "beta": 90.07}, "sites": [["Ba", "8j", 0.2429, 0.2055, 0.7654], ["Ba", "8j", 0.2431, 0.4316, 0.2573], ["In", "4i", 0.2368, 0, 0.2361], ["In", "8j", 0.229, 0.3598, 0.726], ["O", "2a", 0, 0, 0], ["O", "2b", 0, 0.5, 0], ["O", "2c", 0, 0, 0.5], ["O", "4g", 0, 0.3629, 0], ["O", "4h", 0, 0.1339, 0.5], ["O", "4h", 0, 0.3415, 0.5], ["O", "8j", 0.1841, 0.2074, 0.1946], ["O", "8j", 0.189, 0.432, 0.6927]], "relaxed_in": "r²SCAN", "starting_structure": "a calculated one from the Materials Project"}, "ground_state": {"method": "r²SCAN", "program": "our DFT code", "energy_above_hull_meV_per_atom": 80, "magnetic_order": "none"}, "notes_on_the_results": {"notes": ["The remaining notes are on the crystal's structure and ground state.", "The crystal's relaxation began in space group P-1 with 31 atoms in the primitive cell, and ended within 0.03 Å of the higher symmetry of space group C2/m."]}, "run_times": {"this_property": ["Our DFT code, r²SCAN single point with Bader charges (31 atoms, 72 k-points): 42 s on 16 vCPUs (AMD EPYC)."]}}